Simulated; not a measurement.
{"formula": "Nb3Si", "space_group": "Pm-3n", "property": "lattice thermal conductivity", "of": {"temperature_K": 300}, "method": {"name": "the phonons' Boltzmann equation with three-phonon, four-phonon and isotope scattering but none by electrons, and wave-like tunnelling between branches, on forces from r²SCAN", "program": "The DFT code, phono3py 4.13 and FourPhonon 1.3, with our own scripts for the force constants", "known_error": "In our test on six metals, against the lattice's part in published calculations that have the electrons' scattering, three came within 15% and three were about 2 to 4 times too high, and four carbides and nitrides that we checked for their high values were 4 to 9 times too high."}, "notes": ["The conductivity is a mean over directions, for the perfect lattice as it is at 0 K, whether or not that survives to this temperature.", "The force constants were fitted to the forces in 62 randomly displaced supercells, without the long-range forces of Born charges, which need a gap.", "In r²SCAN the crystal has no gap, or one of under 0.1 eV. Heat that electrons carry, which is most of a good metal's, is left out, and so is their scattering of phonons. In our test, InAs, InSb and black phosphorus, whose calculated gaps are under 0.1 eV, came within 13% of their measured conductivities. Cu, TiC and θ-TaN came within 15% of the lattice's part in published calculations that have that scattering, but W was 4 times as high. Al was about 2 to 3.5 times as high as published even without it. TiN, HfN, TaC and NbC, which were checked for their high values, were 4 to 9 times as high as published lattice parts.", "The strongest bonds set the cubic forces' share, which says little of a loosely held atom.", "The carriers' medians are weighted by the heat that each mode carries, and that of the free path needn't be the product of the other two. These medians follow whichever modes still carry the heat, so more scattering can raise them.", "Branches are counted from the lowest at each wavevector.", "The phonons' mesh has 1,331 wavevectors, and a listed mode's share of the heat is that of all its equivalent wavevectors together. The modes nearest Γ also stand for the longer waves that the mesh misses, so their shares, and those of the lowest frequencies, depend on the mesh.", "Tunnelling between branches is in the conductivity, and is left out of the shares of the heat and of the medians. Tunnelling isn't calculated again for any figure in grains, with one isotope or without four-phonon scattering.", "The grains' walls are taken to scatter every phonon.", "The heat capacity and the diffusivity too are the vibrations' alone.", "The supercells' electrons are smeared by 0.2 eV, which weakens any anomaly that comes from the Fermi surface.", "Wavevectors q are in the reciprocal axes of the conventional cell.", "The remaining notes are on the crystal's structure and ground state.", "A real form can lie above another if it is made at high pressure or temperature. DFT can also misrank two forms, as r²SCAN puts rutile above anatase, and hcp Co above bcc."], "caution": "Some of these results are doubtful; see the notes after them.", "values": {"conductivity_W_per_m_K": 14, "isotopically_pure_conductivity_W_per_m_K": 14, "conductivity_in_100_nm_grains_W_per_m_K": 7.4, "lattice_thermal_diffusivity_mm2_per_s": 5.9, "isochoric_heat_capacity_MJ_per_m3_K": 2.33, "heat_carriers": {"median_free_path_nm": 71, "median_speed_km_per_s": 3.1, "median_lifetime_ps": 21, "percent_of_heat_capacity_that_carries_half_the_heat": 1.2}, "frequency_below_which_heat_is_carried_cm-1": {"50%": 75, "90%": 185}, "percent_of_heat_by_frequency_cm-1": {"0 to 25": 8, "25 to 50": 16, "50 to 75": 26, "75 to 100": 24, "100 to 125": 8, "125 to 150": 3, "150 to 175": 2, "175 to 200": 5, "200 to 225": 5, "over 225": 2}, "percent_of_heat_by_branch": {"1": 29, "2": 24, "3": 28, "4": 1, "5": 1, "6": 1, "7 to 24": 15}, "modes_that_carry_the_most_heat": [{"branch": 3, "at": "q = (1/11, 1/11, 0)", "equivalent_wavevectors": 12, "frequency_cm-1": 53, "speed_km_per_s": 6.1, "lifetime_ps": 57, "percent_of_heat": 7.0}, {"branch": 3, "at": "q = (2/11, 1/11, 0)", "equivalent_wavevectors": 24, "frequency_cm-1": 82, "speed_km_per_s": 5.5, "lifetime_ps": 31, "percent_of_heat": 4.8}, {"branch": 3, "at": "q = (1/11, 0, 0)", "equivalent_wavevectors": 6, "frequency_cm-1": 39, "speed_km_per_s": 6.4, "lifetime_ps": 57, "percent_of_heat": 4.4}, {"branch": 1, "at": "q = (1/11, 0, 0)", "equivalent_wavevectors": 6, "frequency_cm-1": 19, "speed_km_per_s": 3.2, "lifetime_ps": 190, "percent_of_heat": 3.9}, {"branch": 2, "at": "q = (1/11, 0, 0)", "equivalent_wavevectors": 6, "frequency_cm-1": 19, "speed_km_per_s": 3.2, "lifetime_ps": 190, "percent_of_heat": 3.9}, {"branch": 3, "at": "q = (1/11, 1/11, 1/11)", "equivalent_wavevectors": 8, "frequency_cm-1": 64, "speed_km_per_s": 6.0, "lifetime_ps": 55, "percent_of_heat": 3.8}, {"branch": 3, "at": "q = (2/11, 1/11, 1/11)", "equivalent_wavevectors": 24, "frequency_cm-1": 88, "speed_km_per_s": 5.4, "lifetime_ps": 26, "percent_of_heat": 3.7}, {"branch": 1, "at": "q = (1/11, 1/11, 0)", "equivalent_wavevectors": 12, "frequency_cm-1": 27, "speed_km_per_s": 3.2, "lifetime_ps": 93, "percent_of_heat": 3.2}], "heat_capacity_weighted_anharmonic_linewidth_percent_of_frequency": 2.1, "cubic_forces_at_classical_thermal_displacements_percent_of_harmonic": 15, "four_phonon_percent_of_heat_carrying_phonons_scattering": 7, "tunnelling_percent_of_conductivity": 1}, "structure": {"cell": {"a": 5.098}, "sites": [["Nb", "6c", 0.25, 0, 0.5], ["Si", "2a", 0, 0, 0]], "relaxed_in": "r²SCAN", "starting_structure": "a calculated one from the Materials Project"}, "ground_state": {"method": "r²SCAN", "program": "dft", "energy_above_hull_meV_per_atom": 84, "magnetic_order": "none"}, "notes_on_the_results": {"notes": ["Its phonons live so long that scattering by electrons, which is left out, may well dominate. So the conductivity may be several times too high, and fall too fast with temperature.", "The conductivity would be 8% higher without four-phonon scattering, and 5% lower in the relaxation-time approximation.", "Our own correction for the longest sound waves, which phono3py's mesh samples poorly, gives 11% of the conductivity.", "A separate calculation of its harmonic spectrum, by frozen waves, found no imaginary mode at its own wavevectors.", "The remaining notes are on the crystal's structure and ground state.", "Another structure of this formula, a measured one (COD 2106741) in space group P4_2/n, lies 74 meV per atom below the crystal."]}, "run_times": {"this_property": ["Drawing of randomly displaced supercells: 1 s on 4 vCPUs (AMD EPYC).", "r²SCAN single point, 66 runs: from 10 s (24 atoms, 48 k-points) to 38 s (40 atoms, 60 k-points) on 16 vCPUs (AMD EPYC), summing to 22 min.", "phono3py and FourPhonon, phonon Boltzmann transport with three-phonon scattering and randomly sampled four-phonon processes, after a fit of force constants to given forces (8 atoms, 1,331 three-phonon q-points): 52 s on 16 vCPUs (Intel Xeon).", "Together these used 6.1 vCPU-hours."]}}